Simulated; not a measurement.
{"formula": "PtS2", "space_group": "Pbca", "property": "lattice thermal conductivity", "of": {"temperature_K": 300}, "method": {"name": "the phonons' Boltzmann equation by relaxation times, with three-phonon and isotope scattering, and wave-like tunnelling between branches, on forces from r²SCAN+rVV10", "program": "The DFT code and phono3py 4.13, with our own scripts for the force constants", "known_error": "In our tests near 300 K, some in PBEsol, crystals that were too anharmonic for this method or had imaginary modes came out at 0.3 to 4 times the measured value."}, "notes": ["The values leave out spin–orbit coupling.", "The remaining notes are on the crystal's structure and ground state.", "The gap in r²SCAN+rVV10 is typically 20 to 30% too narrow, by our tests."], "caution": "Some of these results are doubtful; see the notes after them.", "structure": {"cell": {"a": 5.435, "b": 5.52, "c": 7.985}, "sites": [["Pt", "4a", 0, 0, 0], ["S", "8c", 0.1072, 0.113, 0.4206]], "relaxed_in": "r²SCAN+rVV10", "starting_structure": "a calculated one from the Alexandria database"}, "values": {"conductivity_W_per_m_K": null}, "ground_state": {"method": "r²SCAN+rVV10", "program": "dft", "energy_above_hull_meV_per_atom": 76, "magnetic_order": "none"}, "notes_on_the_results": {"notes": ["The conductivity isn't settled, since the fitted force constants give imaginary phonons, among them one of 5i cm⁻¹ at Γ, moving the atoms mostly along b, with 76% of its kinetic energy on Pt and 24% on S, which may be the fit's error or a real instability.", "With the imaginary modes simply left out, phono3py gives 30 W/(m K) at 300 K, as a mean over directions, with principal values from 3.2 to 48. That is by relaxation times and tunnelling, and without four-phonon scattering. It may be far off, and counts as no value. In our test in DFT, five real crystals with modes of up to 110i cm⁻¹ came out at 0.3 to 1.9 times their measured conductivities.", "Its harmonic spectrum, by frozen waves, leaves it unsettled whether any mode is imaginary. The lowest came out at 7i cm⁻¹ at Γ.", "The remaining notes are on the crystal's structure and ground state.", "The crystal lies 76 meV per atom above another structure of this formula, a measured one (COD 1541044) in space group P-3m1."]}, "run_times": {"this_property": ["Drawing of randomly displaced supercells: 1 s on 4 vCPUs (AMD EPYC).", "r²SCAN+rVV10 single point, 116 runs: from 5 s (36 atoms, 12 k-points) to 32 s (60 atoms, 2×2×2 k-mesh) on 16 vCPUs, summing to 23 min.", "r²SCAN+rVV10 single point, 6 runs (36 atoms, 6 k-points): 25 to 26 s each on 4 vCPUs (Intel Xeon), summing to 2.5 min.", "r²SCAN DFPT permittivity and Born charges with their ground state (12 atoms, 96 k-points, further k-points of its own for the field's response): 37 s on 16 vCPUs (Intel Xeon).", "phono3py, harmonic phonons, after a fit of force constants to given forces (12 atoms, 693 q-points): 50 s on 16 vCPUs (AMD EPYC).", "phono3py, phonon Boltzmann transport by relaxation times with three-phonon scattering, after a fit of force constants to given forces (12 atoms, 693 q-points): 2.8 min on 16 vCPUs (AMD EPYC).", "Together these used 7.5 vCPU-hours."]}}